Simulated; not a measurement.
{"title": "On GaN(0001), with three F for every four top Ga atoms, one Ga atom takes 3 hfac in exchange for the surface's halide", "sort": "ligand exchange", "process": "A model of a step in thermal atomic layer etching. Materials and reagents are varied systematically, so this pair needn't be a known or workable etch.", "surface": "GaN(0001), with three F for every four top Ga atoms. The reacting atom is one of the top Ga atoms, chosen for its bonds to F. It starts with 3 N and 3 F as neighbours, of which no F is terminal.", "notation": "Each energy is that of its equation's right side less the left, so it's negative where energy is released. What isn't in square brackets is a gas. hfac is hexafluoroacetylacetonate.", "series": [{"series": "On fluorides and fluorinated surfaces, a metal atom takes 3 hfac in exchange for the surface's halide", "what_changes": "the surface", "here": "GaN(0001), with three F for every four top Ga atoms"}, {"series": "On GaN(0001), with three F for every four top Ga atoms, one Ga atom takes 3 of an anionic ligand in exchange for the surface's halide", "what_changes": "the ligand", "here": "hfac"}, {"series": "On GaN(0001), with three F for every four top Ga atoms, one Ga atom takes one hfac after another", "what_changes": "their number", "here": 3}, {"series": "On fluorides and fluorinated surfaces, a metal atom takes as many hfac as its valence", "what_changes": "the surface", "here": "GaN(0001), with three F for every four top Ga atoms"}], "method": {"slab": "The slab was cut from the bulk crystal, with 4 bilayers, and H on three in four of the back's N atoms, which fills its bands. The lowest 2 bilayers and those H are held. A search with a learned potential then led to a lower form of its top, which DFT confirmed and relaxed. For this record DFT relaxed all but the 76 held atoms of the slab's 152 (Ga₆₄N₆₄H₁₂F₁₂), in a periodic cell of 12.71 by 12.71 Å at 120° (1.40 nm²) that is 30 Å high.", "dft": "Plane-wave PAW DFT in our DFT code, with a cutoff of 570 eV (around which the plane waves fade out), the Γ point alone, Gaussian smearing of 0.02 eV and a dipole correction. Each gas is one molecule in a box, at the same cutoff. Structures were converged on r²SCAN+rVV10's own forces, to 0.03 eV/Å unless a doubt says otherwise, by our optimiser, in which a learned potential only chooses the next point. Each energy is then a single point with a search for lower electronic states, magnetic ones included. The values in HSE06-D3(BJ), rev-vdW-DF2, RPBE and ωB97M-V are such single points on r²SCAN+rVV10's structures, and not those methods' own minima or saddles. RPBE has no dispersion term, so can put a state that dispersion binds, as it does a large adsorbed molecule, far too high.", "search": "Each changed surface was searched with the potential PET-MAD-S 1.6, learned from r²SCAN without spin, with D3(BJ) added, in 576 to 768 relaxations from random starts, short hot dynamics, ligands placed anew and hops of anions. Only forms in which every ligand is whole and bonded to the reacting atom, and no other metal atom has moved by over 1.6 Å, were counted. Those counts include a deeper search, from new starts and with more moves of anions, for the surface with 2 hfac on its Ga atom and 2 F fewer and the surface with 3 hfac on its Ga atom and 3 F fewer. Molecules' shapes and spins were searched with the learned potential OrbMol-v2. DFT relaxed the lowest one or few of each, and its own lowest is given. A lower form may exist."}, "known_errors": ["This sort missed our check against the temperatures at which chlorosilanes and TiCl₄ begin to etch fluoride powders, which tests only an order. Over 17 cases, the energy of an atom's whole removal from one flat face in r²SCAN+rVV10 put 28 of 38 like pairs (74%) in the measured order, where the mark was 75% and chance gives 50%. Those cases rest on seven slabs, and no other ligand or sort of surface was tested.", "A search with twice the effort and another seed led DFT to a form of one of the changed surfaces over 0.1 eV lower in 11 of 46 repeated cases (by up to 1.33 eV). Those repeats were made without any deeper search. On halides, slabs with 1.5 to 2.1 times the atoms changed 12 cases' energies by 0.076 eV on average (2.1% of their mean size), and by at most 0.22. VASP, on the same structures and where it found the same total moments, changed 26 cases' energies by 0.035 eV on average (1.3% of their mean size), and by at most 0.18. A finer k-mesh changed 24 cases' energies by 0.007 eV on average (0.2% of their mean size), and by at most 0.08.", "With two or more ligands on the atom, one search alone can miss a far lower form. ", "Molecules and crystals passed our check of the changes between like cases, against measured or tabulated enthalpies, which include the vibrations that these energies lack. r²SCAN+rVV10's mean errors, with their shares of the enthalpies' mean size, were 0.17 eV (5%) for 19 sublimations of halides, 0.10 eV (9%) for 13 gaseous dimers and adducts, 0.31 eV (33%) for 9 gas reactions that each exchange two to four F for Cl (half of it from InF₃ alone) and 0.33 eV (35%) for 4 reactions that form gaseous acetylacetonates. In the first two groups its values mostly lie above the enthalpies. On r²SCAN+rVV10's structures the four shares were 4, 8, 50 and 52% in HSE06-D3(BJ); 11, 10, 39 and 46% in rev-vdW-DF2; 43, 42, 41 and 53% in RPBE; 4, 5, 35 and 24% in ωB97M-V.", "Energies are electronic ones, extrapolated to no smearing, with no zero-point, thermal or entropy terms and no spin–orbit coupling. They hold for this slab and coverage, and the slab's size wasn't varied for this case.", "These are differences between minima. No barrier was calculated, nor any decomposition of the ligands, and each gas is the one written molecule, though some would condense or form larger ones."], "doubts": ["The slab is undoped, so the field of the crystal's spontaneous polarisation isn't screened by carriers.", "Some of these results are doubtful; see the notes after them."], "values": [{"quantity": "energy to take up the last ligand from its acid", "definition": "[the surface with 2 hfac on its Ga atom and 2 F fewer] + Hhfac → [the surface with 3 hfac on its Ga atom and 3 F fewer] + HF", "eV": {"r²SCAN+rVV10": -0.8, "HSE06-D3(BJ)": -0.43, "rev-vdW-DF2": -0.29, "RPBE": 1.4, "ωB97M-V": -0.84}, "agreement": "The 4 methods with dispersion agree on the sign, and span 0.55 eV, or 69% of r²SCAN+rVV10's value. RPBE, without dispersion, has the opposite sign to r²SCAN+rVV10."}], "notes": ["In the search for the surface with 2 hfac on its Ga atom and 2 F fewer, the learned potential met a form 2.99 eV below its own lowest, in which a ligand was no longer bonded to the reacting atom, and which DFT didn't calculate. That form was passed over, so the state may be metastable.", "With 2 hfac, the Ga atom has moved 4.7 Å from its site, and is already partly removed, with no bond left to the N of the crystal.", "In the search for the surface with 3 hfac on its Ga atom and 3 F fewer, the learned potential met a form 0.74 eV below its own lowest, in which a ligand was no longer bonded to the reacting atom, and which DFT didn't calculate. That form was passed over, so the state may be metastable.", "With 3 hfac, the Ga atom has moved 4.3 Å from its site, and is already partly removed, with no bond left to the N of the crystal."], "states": {"about": "All of these are r²SCAN+rVV10's, unless a key names another method. An atom's number is its place in the cell, and a bonded neighbour is any atom within about 1.3 times the sum of the covalent radii. A slab's gap and edges are those of the whole thin slab at its k-points, surface states and underside included, so they aren't the material's own. The dipole is the whole cell's, and is positive where its positive end is on top. Numbers differ from state to state. Positions are those of the reacting atom, its ligands and their bonded neighbours, or of the atoms around a vacancy, with the vacuum along +z.", "each": [{"state": "the starting surface", "formula": "Ga₆₄N₆₄H₁₂F₁₂", "bonded_neighbours_Å": {"Ga127": "N107 1.98, N111 1.98, N100 1.99, F144 2.08, F147 2.12, F151 2.23"}, "bonds_that_tie_it_to_the_surface_Å": {"Ga127": [1.98, 1.98, 1.99, 2.08, 2.12, 2.23]}, "bader_charges_e": {"Ga127": 1.9}, "gap_eV": {"r²SCAN+rVV10": 2.46, "HSE06-D3(BJ)": 3.31}, "band_edges_from_the_vacuum_eV": {"r²SCAN+rVV10": {"highest_filled": -8.17, "lowest_empty": -5.71}, "HSE06-D3(BJ)": {"highest_filled": -8.77, "lowest_empty": -5.46}}, "dipole_e_Å": -3.0, "positions_Å": "N100 4.76 9.99 14.63; N107 3.06 7.34 14.71; N111 1.66 10.11 14.63; Ga127 3.17 9.15 15.49; F144 3.44 10.85 16.66; F147 4.53 8.06 16.69; F151 1.40 8.51 16.68"}, {"state": "the surface with 2 hfac on its Ga atom and 2 F fewer", "formula": "Ga₆₄C₁₀H₁₄N₆₄O₄F₂₂", "other_starts_relaxed_by_dft_lie_higher_by_eV": [0.04, 0.06, 0.13], "bonded_neighbours_Å": {"Ga127": "O151 1.89, O177 1.91, O165 1.92, F144 1.94, F149 1.94, F141 1.96"}, "bonds_that_tie_it_to_the_surface_Å": {"Ga127": [1.94, 1.94, 1.96]}, "ligands'_bonds_to_metal_atoms_Å": ["hfac: O151–Ga127 1.89, F162–Ga113 2.11, O163–Ga125 1.91", "hfac: O165–Ga127 1.92, O177–Ga127 1.91"], "rise_from_its_starting_place_Å": 2.78, "bader_charges_e": {"Ga127": 2.17, "O151": -1.23, "O163": -1.25, "O165": -1.2, "O177": -1.19, "sum over the ligands": -1.33}, "gap_eV": {"r²SCAN+rVV10": 1.68, "HSE06-D3(BJ)": 2.54}, "dipole_e_Å": -2.48}, {"state": "the surface with 3 hfac on its Ga atom and 3 F fewer", "formula": "Ga₆₄C₁₅H₁₅N₆₄O₆F₂₇", "other_starts_relaxed_by_dft_lie_higher_by_eV": [0.0, 0.11, 0.18], "bonded_neighbours_Å": {"Ga127": "F141 1.86, F144 1.92, F149 2.04, O178 1.88, O164 1.92, O162 1.95"}, "bonds_that_tie_it_to_the_surface_Å": {"Ga127": [1.86, 1.92, 2.04]}, "ligands'_bonds_to_metal_atoms_Å": ["hfac: O150–Ga115 1.94, O162–Ga127 1.95", "hfac: O164–Ga127 1.92, O176–Ga126 1.89", "hfac: O178–Ga127 1.88, F187–Ga123 2.18, O190–Ga125 1.97"], "rise_from_its_starting_place_Å": 2.72, "bader_charges_e": {"Ga127": 2.2, "O150": -1.24, "O162": -1.22, "O164": -1.24, "O176": -1.25, "O178": -1.24, "O190": -1.23, "sum over the ligands": -2.12}, "gap_eV": {"r²SCAN+rVV10": 1.46, "HSE06-D3(BJ)": 2.3}, "band_edges_from_the_vacuum_eV": {"r²SCAN+rVV10": {"highest_filled": -5.96, "lowest_empty": -4.49}, "HSE06-D3(BJ)": {"highest_filled": -6.58, "lowest_empty": -4.28}}, "dipole_e_Å": -2.14, "positions_Å": "Ga115 0.06 9.21 15.34; Ga117 7.96 17.42 15.15; Ga123 -1.60 17.44 15.12; Ga125 0.02 14.69 15.39; Ga126 6.32 14.68 15.35; Ga127 3.16 12.52 18.21; Ga128 -3.17 9.18 15.15; F141 4.33 11.66 17.04; F144 1.65 12.27 17.04; F149 3.32 14.24 17.13; O150 0.27 9.37 17.26; C151 -0.29 9.63 18.35; C152 -1.80 9.30 18.55; F153 -1.94 8.19 19.26; F154 -2.43 9.08 17.34; F155 -2.46 10.27 19.16; C156 0.32 10.08 19.52; C157 1.60 10.59 19.72; C158 1.93 10.93 21.20; F159 3.18 11.35 21.33; F160 1.77 9.83 21.96; F161 1.11 11.87 21.68; O162 2.52 10.80 18.88; H163 -0.30 10.07 20.41; O164 4.79 13.09 19.04; C165 5.96 13.06 19.46; C166 6.35 11.86 20.34; F167 7.67 11.67 20.37; F168 5.77 10.75 19.89; F169 5.93 12.08 21.60; C170 6.89 14.10 19.30; C171 6.80 15.04 18.30; C172 7.44 16.41 18.58; F173 8.51 16.35 19.33; F174 6.55 17.20 19.17; F175 7.81 17.08 17.41; O176 6.14 14.92 17.22; H177 7.71 14.17 20.01; O178 2.07 13.50 19.38; C179 2.06 14.70 19.77; C180 3.09 15.10 20.85; F181 3.54 14.04 21.51; F182 2.58 15.97 21.73; F183 4.14 15.70 20.25; C184 1.21 15.70 19.36; C185 0.32 15.69 18.28; C186 -0.76 16.78 18.46; F187 -1.42 17.09 17.27; F188 -0.33 17.92 18.95; F189 -1.70 16.28 19.26; O190 0.22 14.86 17.34; H191 1.23 16.61 19.93"}, {"state": "Hhfac", "formula": "C₅H₂O₂F₆", "bonded_neighbours_Å": {"H1": "O14 1.01"}, "bader_charges_e": {"H1": 0.65, "O14": -1.16}}, {"state": "HF", "formula": "HF", "bonded_neighbours_Å": {"H1": "F2 0.92"}, "bader_charges_e": {"H1": 0.72, "F2": -0.72}}]}, "notes_on_the_results": {"doubts": ["In the surface with 2 hfac on its Ga atom and 2 F fewer the ligands come within 2.7 Å of their periodic images, so its energy is that of a crowded layer.", "In the surface with 3 hfac on its Ga atom and 3 F fewer the ligands come within 2.5 Å of their periodic images, so its energy is that of a crowded layer."]}, "run_times": ["r²SCAN+rVV10 relaxation in our DFT code, with the learned potential PET-MAD choosing the steps, 9 runs (152 to 191 atoms): 86 to 515 s each on 16 vCPUs (AMD EPYC, Intel Xeon).", "r²SCAN+rVV10 single point in our DFT code, with a search for lower electronic states, 9 runs (152 to 191 atoms): 97 to 288 s each on 16 vCPUs (AMD EPYC, AMD EPYC 9755, Intel Xeon, Intel Xeon 6975P-C).", "search for low forms with the learned potential PET-MAD and D3(BJ), 6 runs (152 to 191 atoms): 3,338 to 9,924 s each on 16 vCPUs (AMD EPYC, Intel Xeon).", "rev-vdW-DF2 single point in our DFT code, with a search for lower electronic states, 3 runs (152 to 191 atoms): 130 to 170 s each on 16 vCPUs (AMD EPYC 9755, Intel Xeon).", "RPBE single point in our DFT code, with a search for lower electronic states, 3 runs (152 to 191 atoms): 87 to 247 s each on 16 vCPUs (Intel Xeon).", "HSE06-D3(BJ) single point in our DFT code, with a search for lower electronic states (152 atoms): 371 s on 16 vCPUs (AMD EPYC).", "ωB97M-V single point in our DFT code, with a search for lower electronic states (152 atoms): 1,435 s on 16 vCPUs (Intel Xeon).", "HSE06-D3(BJ) single point in our DFT code, with a search for lower electronic states, 2 runs (178 to 191 atoms): 20 to 22 s each on one H100.", "ωB97M-V single point in our DFT code, with a search for lower electronic states, 2 runs (178 to 191 atoms): 45 to 47 s each on one H100.", "search for a molecule's low forms with the learned potential OrbMol-v2, 2 runs (2 to 15 atoms): 16 to 82 s each on 8 vCPUs (AMD EPYC).", "r²SCAN+rVV10 relaxation of a molecule in our DFT code, with the learned potential OrbMol-v2 choosing the steps, 2 runs (2 to 15 atoms): 12 to 27 s each on 16 vCPUs (AMD EPYC).", "r²SCAN+rVV10 single point of a molecule in our DFT code, with a search for lower electronic states (15 atoms): 29 s on 16 vCPUs (AMD EPYC).", "rev-vdW-DF2 single point of a molecule in our DFT code, with a search for lower electronic states (15 atoms): 20 s on 16 vCPUs (AMD EPYC).", "RPBE single point of a molecule in our DFT code, with a search for lower electronic states (15 atoms): 13 s on 16 vCPUs (AMD EPYC).", "HSE06-D3(BJ) single point of a molecule in our DFT code, with a search for lower electronic states (15 atoms): 19 s on one H200.", "ωB97M-V single point of a molecule in our DFT code, with a search for lower electronic states (15 atoms): 22 s on one H200.", "r²SCAN+rVV10 single point of a molecule in our DFT code, with a search for lower electronic states (2 atoms): 32 s on 8 vCPUs (AMD EPYC).", "rev-vdW-DF2 single point of a molecule in our DFT code, with a search for lower electronic states (2 atoms): 18 s on 8 vCPUs (AMD EPYC).", "RPBE single point of a molecule in our DFT code, with a search for lower electronic states (2 atoms): 9 s on 8 vCPUs (AMD EPYC).", "HSE06-D3(BJ) single point of a molecule in our DFT code, with a search for lower electronic states (2 atoms): 19 s on 8 vCPUs (AMD EPYC).", "ωB97M-V single point of a molecule in our DFT code, with a search for lower electronic states (2 atoms): 66 s on 8 vCPUs (AMD EPYC)."]}